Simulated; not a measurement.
{"formula": "BaZnBe2O4", "space_group": "P-62c", "property": "electric field gradients and quadrupole couplings", "method": {"name": "r²SCAN", "program": "dft", "known_error": "In our tests on 74 crystals, 83 quadrupole couplings of various elements lay typically 10% from the measured ones, and within 25% four times in five, though small ones can be far off."}, "notes": ["The gradients are for atoms at rest. Vzz is the tensor's principal value of largest size. A coupling is the size of eQVzz/h, for the isotope's tabulated quadrupole moment Q (Stone, IAEA, INDC(NDS)-0833, 2021). A site's number counts its element's sites in the structure's order.", "The remaining notes are on the crystal's structure and ground state.", "The gap in r²SCAN is typically 20 to 30% too narrow, by our tests."], "caution": "Some of these results are doubtful; see the notes after them.", "structure": {"cell": {"a": 4.922, "c": 9.194}, "sites": [["Ba", "2c", "1/3", "2/3", 0.25], ["Zn", "2a", 0, 0, 0], ["Be", "4f", "1/3", "2/3", 0.574], ["O", "2d", "2/3", "1/3", 0.25], ["O", "6g", 0.3806, 0, 0]], "relaxed_in": "r²SCAN", "starting_structure": "a calculated one, made by putting other elements into a structure from the Materials Project or the Crystallography Open Database and relaxing it with the learned potential PET-OMat"}, "values": {"sites": {"Ba": {"Vzz_1e21_V_per_m2": -17.3, "asymmetry": 0.0, "isotope": "137Ba", "quadrupole_coupling_size_MHz": 98.6, "highest_NQR_line_MHz": 49.3}, "Zn": {"Vzz_1e21_V_per_m2": 21.9, "asymmetry": 0.0, "Vzz_axis": "along c", "isotope": "67Zn", "quadrupole_coupling_size_MHz": 64.5, "highest_NQR_line_MHz": 19.4}, "Be": {"Vzz_1e21_V_per_m2": -0.25, "asymmetry": 0.0, "isotope": "9Be", "quadrupole_coupling_size_MHz": 0.325, "highest_NQR_line_MHz": 0.162}, "O1": {"Vzz_1e21_V_per_m2": 2.6, "asymmetry": 0.0, "isotope": "17O", "quadrupole_coupling_size_MHz": 1.61, "highest_NQR_line_MHz": 0.484}, "O2": {"Vzz_1e21_V_per_m2": -4.8, "asymmetry": 0.84, "isotope": "17O", "quadrupole_coupling_size_MHz": 2.97, "highest_NQR_line_MHz": 0.808}}}, "ground_state": {"method": "r²SCAN", "program": "dft", "energy_above_hull_meV_per_atom": 41, "magnetic_order": "none"}, "notes_on_the_results": {"notes": ["Where the asymmetry is near 1, Vzz's sign and axis say little."]}, "run_times": {"this_property": ["r²SCAN single point with electric field gradients (16 atoms, 256 k-points): 21 s on 4 vCPUs (Intel Xeon)."]}}